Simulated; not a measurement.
{"formula": "Li3Y(BO3)2", "space_group": "P2_1/c", "property": "phonon spectrum", "method": {"name": "harmonic phonons by finite displacements in r²SCAN", "program": "The DFT code for the forces and phonopy 4.13 for the interpolation, with our own scripts for the force constants and sums", "known_error": "In our tests of r²SCAN on insulators without moments, the highest optical frequency at Γ, without any longitudinal shift, was typically 1.3% from the measured one (91 crystals) and the entropy at 298 K 1.2% (62), with nine in ten within about 6 and 4%, but one soft polar mode was 30% too low."}, "notes": ["The force constants are from frozen waves at 8 distinct wavevectors, on a superlattice that is at least 12 Å across.", "The LO–TO splitting is from Born charges and ε∞ found by perturbation theory with r²SCAN.", "The optical frequencies at Γ are without the shift of the longitudinal modes.", "The sums over the modes are given whether or not the crystal survives to each temperature, and leave out anharmonicity and thermal expansion.", "An instability between the calculated wavevectors could be missed, as could a weak one to a uniform strain.", "The Debye temperature is that of a Debye spectrum with the same mean frequency, and can lie far from the usual one, which rests on the sound waves.", "The dispersion's lines are in the reciprocal axes of the conventional cell, and run from Γ up to the wave that doubles the primitive cell. A point with * is interpolated, which is least sure for the lowest branches, and can make a real mode imaginary. At ζ = 0 the longitudinal modes have their shift for that direction. Only the lowest and the highest modes are listed, and … stands for the rest.", "Wavevectors q are in the reciprocal axes of the conventional cell.", "The remaining notes are on the crystal's structure and ground state.", "The gap in r²SCAN is typically 20 to 30% too narrow, by our tests."], "values": {"has_imaginary_modes": false, "highest_frequency_cm-1": 1429, "optical_frequencies_at_gamma_cm-1": [89, 109, 126, 127, 128, 142, 147, 148, 155, 162, 164, 172, 173, 179, 180, 181, 187, 194, 195, 199, 205, 214, 220, 225, 228, 230, 231, 237, 238, 239, 245, 251, 258, 264, 264, 271, 276, 277, 284, 288, 288, 289, 290, 290, 290, 301, 303, 306, 307, 312, 317, 323, 324, 328, 334, 336, 340, 341, 344, 355, 358, 362, 362, 370, 372, 387, 405, 406, 406, 424, 424, 434, 438, 441, 444, 455, 455, 475, 480, 494, 495, 529, 531, 531, 538, 540, 555, 558, 560, 573, 582, 584, 584, 593, 596, 603, 609, 621, 624, 626, 631, 639, 644, 647, 650, 666, 667, 671, 678, 737, 738, 744, 749, 758, 763, 768, 769, 919, 921, 925, 928, 957, 959, 960, 963, 1191, 1202, 1207, 1218, 1242, 1255, 1280, 1282, 1294, 1303, 1317, 1318, 1348, 1362, 1384, 1389], "highest_longitudinal_frequency_at_gamma_cm-1": 1429, "frequencies_at_zone_boundary_cm-1": {"q = (0, 0, 1/2)": [67, 67, 75, 75, 113, 113, 122, 122, 141, 141, 157, 157, 162, 162, 168, 168, 181, 181, 183, 183, 197, 197, 204, 204, 223, 223, 226, 226, 228, 228, 239, 239, 245, 245, 252, 252, 261, 261, 269, 269, 278, 278, 280, 280, 292, 292, 297, 297, 301, 301, 307, 307, 309, 309, 326, 326, 333, 333, 335, 335, 350, 350, 357, 357, 365, 365, 380, 380, 400, 400, 406, 406, 424, 424, 437, 437, 447, 447, 464, 464, 486, 486, 499, 499, 527, 527, 537, 537, 557, 557, 568, 568, 585, 585, 588, 588, 594, 594, 608, 608, 622, 622, 628, 628, 639, 639, 648, 648, 666, 666, 674, 674, 738, 738, 746, 746, 761, 761, 770, 770, 920, 920, 927, 927, 958, 958, 962, 962, 1197, 1197, 1223, 1223, 1267, 1267, 1285, 1285, 1306, 1306, 1329, 1329, 1354, 1354, 1388, 1388], "q = (1/2, 0, 0)": [77, 78, 80, 100, 106, 110, 111, 134, 142, 142, 149, 151, 154, 157, 159, 166, 167, 173, 182, 191, 193, 195, 195, 214, 215, 221, 221, 233, 233, 237, 237, 239, 248, 248, 249, 259, 260, 263, 270, 272, 276, 280, 287, 288, 294, 295, 299, 301, 305, 307, 308, 315, 316, 316, 318, 321, 326, 332, 334, 336, 340, 345, 346, 348, 364, 367, 369, 370, 394, 403, 407, 411, 426, 428, 429, 430, 444, 457, 466, 472, 487, 490, 509, 511, 529, 539, 539, 542, 547, 553, 557, 558, 571, 582, 587, 589, 593, 598, 607, 610, 617, 622, 626, 633, 642, 643, 650, 651, 659, 660, 678, 680, 737, 738, 744, 756, 757, 763, 768, 770, 919, 921, 925, 928, 957, 959, 960, 963, 1191, 1199, 1211, 1235, 1254, 1257, 1272, 1282, 1286, 1306, 1323, 1345, 1365, 1387, 1387, 1411], "q = (1/2, 0, 1/2)": [78, 78, 85, 85, 107, 107, 128, 128, 133, 133, 155, 155, 160, 160, 166, 166, 171, 171, 177, 177, 197, 197, 207, 207, 223, 223, 225, 225, 235, 235, 239, 239, 249, 249, 255, 255, 263, 263, 265, 265, 276, 276, 289, 289, 292, 292, 300, 300, 305, 305, 306, 306, 319, 319, 326, 326, 330, 330, 338, 338, 341, 341, 350, 350, 364, 364, 368, 368, 403, 403, 416, 416, 430, 430, 441, 441, 445, 445, 455, 455, 489, 489, 506, 506, 529, 529, 537, 537, 555, 555, 558, 558, 581, 581, 585, 585, 591, 591, 613, 613, 622, 622, 628, 628, 640, 640, 653, 653, 660, 660, 676, 676, 738, 738, 749, 749, 763, 763, 769, 769, 920, 920, 926, 926, 958, 958, 962, 962, 1194, 1194, 1218, 1218, 1265, 1265, 1275, 1275, 1287, 1287, 1350, 1350, 1354, 1354, 1411, 1411], "q = (1/2, 1/2, 1/2)": [85, 85, 103, 103, 107, 107, 122, 122, 138, 138, 158, 158, 161, 161, 173, 173, 173, 173, 187, 187, 196, 196, 199, 199, 223, 223, 227, 227, 242, 242, 243, 243, 251, 251, 253, 253, 259, 259, 266, 266, 270, 270, 291, 291, 291, 291, 298, 298, 300, 300, 312, 312, 317, 317, 318, 318, 329, 329, 332, 332, 338, 338, 347, 347, 369, 369, 378, 378, 404, 404, 406, 406, 428, 428, 432, 432, 447, 447, 455, 455, 488, 488, 502, 502, 526, 526, 532, 532, 551, 551, 557, 557, 585, 585, 585, 585, 600, 600, 608, 608, 626, 626, 629, 629, 642, 642, 653, 653, 661, 661, 676, 676, 748, 748, 753, 753, 764, 764, 767, 767, 923, 923, 924, 924, 960, 960, 960, 960, 1201, 1201, 1214, 1214, 1265, 1265, 1268, 1268, 1305, 1305, 1324, 1324, 1340, 1340, 1400, 1400], "q = (1/2, 1/2, 0)": [87, 87, 100, 100, 114, 114, 130, 130, 140, 140, 153, 153, 163, 163, 167, 167, 175, 175, 184, 184, 195, 195, 200, 200, 215, 215, 229, 229, 231, 231, 236, 236, 249, 249, 262, 262, 266, 266, 272, 272, 275, 275, 285, 285, 290, 290, 295, 295, 304, 304, 313, 313, 315, 315, 319, 319, 328, 328, 333, 333, 340, 340, 345, 345, 363, 363, 381, 381, 401, 401, 406, 406, 424, 424, 432, 432, 447, 447, 467, 467, 488, 488, 510, 510, 520, 520, 535, 535, 541, 541, 560, 560, 584, 584, 588, 588, 592, 592, 610, 610, 625, 625, 630, 630, 644, 644, 648, 648, 665, 665, 675, 675, 748, 748, 754, 754, 763, 763, 768, 768, 922, 922, 925, 925, 959, 959, 961, 961, 1199, 1199, 1221, 1221, 1253, 1253, 1282, 1282, 1301, 1301, 1323, 1323, 1340, 1340, 1398, 1398], "q = (0, 1/2, 1/2)": [90, 90, 110, 110, 110, 110, 137, 137, 140, 140, 148, 148, 159, 159, 178, 178, 180, 180, 186, 186, 200, 200, 204, 204, 205, 205, 218, 218, 232, 232, 239, 239, 254, 254, 256, 256, 267, 267, 268, 268, 277, 277, 279, 279, 285, 285, 291, 291, 296, 296, 299, 299, 320, 320, 321, 321, 330, 330, 337, 337, 346, 346, 360, 360, 372, 372, 374, 374, 401, 401, 403, 403, 426, 426, 434, 434, 449, 449, 457, 457, 492, 492, 504, 504, 522, 522, 529, 529, 550, 550, 556, 556, 586, 586, 591, 591, 592, 592, 614, 614, 628, 628, 628, 628, 643, 643, 643, 643, 670, 670, 674, 674, 750, 750, 758, 758, 760, 760, 765, 765, 923, 923, 924, 924, 960, 960, 960, 960, 1210, 1210, 1212, 1212, 1266, 1266, 1270, 1270, 1302, 1302, 1307, 1307, 1353, 1353, 1394, 1394], "q = (0, 1/2, 0)": [90, 90, 94, 94, 119, 119, 125, 125, 143, 143, 146, 146, 168, 168, 172, 172, 180, 180, 191, 191, 192, 192, 203, 203, 209, 209, 219, 219, 232, 232, 237, 237, 253, 253, 258, 258, 265, 265, 275, 275, 280, 280, 284, 284, 287, 287, 288, 288, 293, 293, 305, 305, 314, 314, 320, 320, 328, 328, 347, 347, 351, 351, 356, 356, 370, 370, 378, 378, 401, 401, 405, 405, 428, 428, 430, 430, 447, 447, 458, 458, 484, 484, 506, 506, 522, 522, 532, 532, 542, 542, 558, 558, 585, 585, 587, 587, 593, 593, 613, 613, 623, 623, 632, 632, 642, 642, 646, 646, 667, 667, 677, 677, 749, 749, 756, 756, 758, 758, 774, 774, 922, 922, 924, 924, 959, 959, 961, 961, 1199, 1199, 1217, 1217, 1248, 1248, 1282, 1282, 1297, 1297, 1313, 1313, 1350, 1350, 1398, 1398]}, "dispersion_cm-1": {"(ζ, 0, 0)": {"ζ = 0": [0, 0, 0, 89, 109, 127, 127, 128, 142, 147, 148, 155, 162, 164, 172, 173, 179, 180, "…", 1348, 1362, 1382, 1389, 1413], "ζ = 1/4*": [41, 44, 74, 98, 105, 113, 120, 132, 137, 147, 148, 151, 153, 165, 167, "…", 1346, 1363, 1384, 1388, 1412], "ζ = 1/2": [77, 78, 80, 100, 106, 110, 111, 134, 142, 142, 149, 151, 154, 157, 159, "…", 1345, 1365, 1387, 1387, 1411]}, "(0, ζ, 0)": {"ζ = 0": [0, 0, 0, 89, 109, 126, 127, 130, 142, 147, 155, 155, 162, 164, 172, 173, 179, "…", 1318, 1348, 1384, 1389, 1402], "ζ = 1/4*": [48, 50, 76, 101, 115, 121, 127, 133, 136, 139, 152, 156, 167, 167, 176, "…", 1320, 1345, 1369, 1394, 1401], "ζ = 1/2": [90, 90, 94, 94, 119, 119, 125, 125, 143, 143, 146, 146, 169, 169, 172, 172, 180, 180, 191, 191, 192, 192, 203, 203, 209, 209, 219, 219, 232, 232, "…", 1282, 1282, 1297, 1297, 1313, 1313, 1350, 1350, 1398, 1398]}, "(0, 0, ζ)": {"ζ = 0": [0, 0, 0, 89, 109, 126, 127, 128, 142, 147, 148, 155, 162, 164, 172, 178, 179, "…", 1337, 1348, 1362, 1385, 1389], "ζ = 1/4*": [35, 39, 64, 90, 102, 116, 119, 130, 146, 147, 151, 154, 161, 167, 173, "…", 1335, 1350, 1360, 1386, 1389], "ζ = 1/2": [67, 67, 75, 75, 113, 113, 122, 122, 141, 141, 157, 157, 163, 163, 168, 168, 181, 181, 183, 183, 197, 197, 204, 204, 223, 223, 226, 226, 228, 228, "…", 1285, 1285, 1306, 1306, 1329, 1329, 1354, 1354, 1388, 1388]}}, "density_of_states": {"bin_width_cm-1": 100, "percent_of_modes": [2, 13, 18, 14, 9, 11, 10, 6, 0, 6, 0, 1, 6, 4, 0]}, "mean_frequency_cm-1": 519, "mean_frequency_by_element_cm-1": {"Li": 434, "Y": 190, "B": 904, "O": 488}, "debye_temperature_of_the_mean_frequency_K": 995, "widest_gap_cm-1": 228, "branch_groups": [{"branches": 72, "range_cm-1": [0, 416], "kinetic_energy_percent": {"O": 56, "Li": 21, "Y": 16}}, {"branches": 40, "range_cm-1": [422, 680], "kinetic_energy_percent": {"Li": 51, "O": 44}}, {"branches": 8, "range_cm-1": [737, 783], "kinetic_energy_percent": {"B": 73, "O": 25}}, {"branches": 4, "range_cm-1": [919, 928], "kinetic_energy_percent": {"O": 98}}, {"branches": 4, "range_cm-1": [957, 963], "kinetic_energy_percent": {"O": 98}}, {"branches": 4, "range_cm-1": [1191, 1235], "kinetic_energy_percent": {"B": 73, "O": 27}}, {"branches": 12, "range_cm-1": [1242, 1429], "kinetic_energy_percent": {"B": 73, "O": 26}}], "zero_point_energy_meV_per_atom": 96.5, "vibrational_free_energy_meV_per_atom": {"50 K": 96, "100 K": 96, "200 K": 90, "298 K": 78, "600 K": 13, "1000 K": -126}, "vibrational_entropy_J_per_K_mol_atoms": {"50 K": 0.5, "100 K": 2.6, "200 K": 8.5, "298 K": 14.0, "600 K": 27.2, "1000 K": 38.7}, "isochoric_heat_capacity_J_per_K_mol_atoms": {"50 K": 1.4, "100 K": 5.3, "200 K": 11.9, "298 K": 15.9, "600 K": 21.3, "1000 K": 23.4}, "isochoric_specific_heat_at_298_K_J_per_g_K": 0.838, "mean_on_site_force_constant_N_per_m": {"Li": 85, "Y": 249, "B": 633, "O": 320}, "rms_displacement_along_one_axis_at_298_K_Å": {"Li": 0.107, "Y": 0.071, "B": 0.077, "O": 0.089}, "rms_displacement_along_one_axis_at_0_K_Å": {"Li": 0.081, "Y": 0.036, "B": 0.053, "O": 0.058}, "rms_displacement_by_axis_at_298_K_Å": {"Li": {"a": 0.108, "b": 0.106, "c": 0.11}, "Y": {"a": 0.068, "b": 0.078, "c": 0.065}, "B": {"a": 0.074, "b": 0.081, "c": 0.076}, "O": {"a": 0.083, "b": 0.097, "c": 0.085}}}, "structure": {"cell": {"a": 8.618, "b": 6.38, "c": 9.989, "beta": 116.78}, "sites": [["Li", "4e", 0.1027, 0.2452, 0.4791], ["Li", "4e", 0.2065, 0.56, 0.1666], ["Li", "4e", 0.3356, 0.7209, 0.5403], ["Y", "4e", 0.3186, 0.0268, 0.3008], ["B", "4e", 0.0401, 0.6621, 0.8208], ["B", "4e", 0.4457, 0.1708, 0.1075], ["O", "4e", 0.0927, 0.7084, 0.7119], ["O", "4e", 0.121, 0.2107, 0.6921], ["O", "4e", 0.1629, 0.5573, 0.9467], ["O", "4e", 0.2941, 0.0612, 0.0604], ["O", "4e", 0.4431, 0.6781, 0.2405], ["O", "4e", 0.4889, 0.2123, 0.5142]], "relaxed_in": "r²SCAN", "starting_structure": "a calculated one from the Materials Cloud three-dimensional crystals database, as copied in the data set Massive Atomic Diversity"}, "ground_state": {"method": "r²SCAN", "program": "dft", "energy_above_hull_meV_per_atom": 0, "magnetic_order": "none"}, "notes_on_the_results": {"notes": ["The zone's boundary is listed only where a wave doubles the cell. The softest mode there has 42% of its kinetic energy on Y and 42% on O, and moves the atoms mostly along b. O moves furthest."]}, "run_times": {"this_property": ["r²SCAN single point, 330 runs: from 11 s (48 atoms, 32 k-points) to 79 s (96 atoms, 16 k-points) on 16 vCPUs, summing to 2.7 h.", "r²SCAN DFPT permittivity and Born charges with their ground state (48 atoms, 24 k-points, further k-points of its own for the field's response): 32 s on 16 vCPUs (Intel Xeon).", "phonopy, phonon spectrum and thermal properties from given force constants (48 atoms): 22 s on 4 vCPUs (AMD EPYC).", "phonopy, phonon density of states from given force constants (48 atoms): 9 s on 4 vCPUs (AMD EPYC).", "phonopy, phonon dispersion from given force constants (48 atoms): 3 s on 4 vCPUs (AMD EPYC).", "Together these used 44 vCPU-hours."]}}